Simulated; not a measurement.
{"formula": "BiCuO2", "space_group": "C2/m", "property": "refractive index and optical absorption", "method": {"name": "r²SCAN by independent particles, moved to HSE06's gap, without excitons, local fields, phonons or spin–orbit coupling", "program": "dft", "known_error": "In our tests on 54 crystals with direct gaps over 1.2 eV, it missed the refractive index measured below the gap by 3% on average, while Abbe numbers were about a quarter too high, and absorption near the edge was often only half the measured."}, "notes": ["If p, d or f levels of Bi form a band edge, spin–orbit coupling mixes them, which can brighten a weak or forbidden transition, though not one that parity forbids, and can shrink the spread between polarisations.", "The onsets share the error of HSE06's gap. In our tests on 56 compounds of Tl, Pb or Bi, HSE06 without spin–orbit coupling missed the measured gap by 0.5 eV on average, and was usually too wide.", "The remaining notes are on the crystal's structure and ground state.", "r²SCAN binds monovalent Cu in oxides too weakly against divalent Cu and the metal, by about 0.1 eV for each Cu atom in our test against measurement. So it makes Cu₂O unstable against CuO and Cu, though the real one is stable.", "r²SCAN puts Cu's and Ag's filled d levels too high, so such a compound's gap is typically 0.8 to 1.5 eV too narrow, and can close.", "With spin–orbit coupling a gap in r²SCAN is usually too narrow, so it needn't be nearer the real one than the gap without."], "caution": "Some of these results are doubtful; see the notes after them.", "structure": {"cell": {"a": 11.408, "b": 3.594, "c": 6.799, "beta": 99.35}, "sites": [["Bi", "4i", 0.2442, 0, 0.7363], ["Cu", "2a", 0, 0, 0], ["Cu", "2d", 0, 0.5, 0.5], ["O", "4i", 0.1515, 0, 0.1294], ["O", "4i", 0.3415, 0, 0.4897]], "relaxed_in": "r²SCAN", "starting_structure": "a calculated one from the Alexandria database"}, "values": {"refractive_index_at_long_wavelengths": 2.33, "electronic_permittivity": 5.44, "refractive_index_at_589_nm": 2.49, "refractive_index_at_589_nm_by_polarisation": {"at 6° from a": 2.41, "nearly perpendicular to the ab plane": 2.48, "along b": 2.58}, "birefringence_at_long_wavelengths": 0.136, "birefringence_at_589_nm": 0.167, "abbe_number": null, "onset_of_direct_absorption_at_1_per_μm_eV": 2.65, "onset_above_band_gap_eV": 0.59, "onset_of_direct_absorption_at_10_per_μm_eV": 3.49, "direct_absorption_at_589_nm_per_μm": 0, "efficiency_of_an_ideal_solar_cell_0.5_μm_thick_by_direct_absorption_percent": 7.1}, "ground_state": {"method": "r²SCAN", "program": "dft", "energy_above_hull_meV_per_atom": 100, "magnetic_order": "none"}, "notes_on_the_results": {"notes": ["Every transition is moved up by 0.96 eV, which makes the least direct gap 2.58 eV, as in HSE06. The band gap in HSE06 is 2.06 eV, and without phonons nothing is absorbed between the two.", "The transition across r²SCAN's least direct gap, at Γ, is weak: its Kane energy 2|p|²/m is 0.71 eV, as a mean over polarisations. That is summed over the 2 transitions within about 0.03 eV of the lowest. The first transition at that point whose mean Kane energy is 1 eV or more lies 1.28 eV higher.", "Some polarisation reaches 1 per μm at 2.62 eV, and at 2.90 eV all of them do, a spread of 0.28 eV. The first polarisation lies nearly perpendicular to the ab plane and the last nearly perpendicular to the bc plane, 87° apart.", "Up to 10 eV, the mean ε₂, smoothed, has peaks of 6.1 at 4.1 eV, 6.2 at 5.1 eV and 6.0 at 6.6 eV.", "The mean index rises by 0.1747 from 656 to 486 nm, for an Abbe number of 8.5, which doesn't count, since the crystal absorbs at or near those wavelengths.", "Sunlight (AM1.5G) offers 13.3 mA/cm² above the band gap of 2.06 eV, of which a film 500 nm thick on a mirror, with no reflection at its front, absorbs 4.4 by direct transitions. With only the radiative loss of a perfect absorber with that gap, a film's efficiency would be 7.1%. With so indirect a gap a real film also absorbs with a phonon's help, as silicon does, and could be far more efficient.", "Spin–orbit coupling, which is left out, narrows the least direct gap by 0.19 eV, and may move the onsets by as much.", "The remaining notes are on the crystal's structure and ground state.", "Another structure of this formula, one from the Materials Project in space group P2_1/m, lies 51 meV per atom below the crystal."]}, "run_times": {"this_property": ["HSE06 single point with band energies (8 atoms, 128 k-points, bands at 2 k-points): 20 s on 16 vCPUs (AMD EPYC).", "r²SCAN single point with independent-particle optics, 2 runs (8 atoms, 120 k-points): 14 s (1 k-point for the optics, 13 empty bands) and 4.4 min (29 empty bands) on 4 vCPUs (AMD EPYC).", "Together these used 24 vCPU-minutes."]}}